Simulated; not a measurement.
{"formula": "PtZn3", "space_group": "Pmmn", "property": "relaxed structure and formation energy", "method": {"name": "r²SCAN", "program": "our DFT code", "known_error": "On alloys and other crystals with few anions or none in our tests, it missed measured formation enthalpies by 0.05 eV per atom and volumes by 1.5% on average. Its competing phases and elements may have used any of our builds. Put on one zero, their energies agreed within 0.13 meV per atom in nine of ten, but about one magnetic run in fifty ended in another state."}, "notes": ["A learned potential took the relaxation's first steps, and DFT finished it. No distortion of lower symmetry was looked for, except any that an order of spins or orbitals brings, so the crystal may be unstable against one.", "The values with spin–orbit coupling rest on a further run, with no atom moved. All the others leave it out. In our tests on six compounds, our DFT code and VASP differed by 0.01 eV per atom on average in the coupling's effect on the formation energy.", "The hull is built from a list of measured and predicted phases of these elements, in the same method. Most of those were relaxed by a learned potential and then loosely by DFT, which in a few left the potential's cell as it was.", "In our tests the cohesive energies of 22 transition metals missed by 0.4 eV per atom on average, and a compound carries its elements' errors in proportion.", "The states at the Fermi level are averaged over about 0.1 eV.", "A label such as Zn1 counts that element's sites, in the structure's order.", "The formation energy is relative to fcc Pt and hcp Zn."], "values": {"formation_energy_eV_per_atom": -0.424, "energy_above_hull_meV_per_atom": 16, "cohesive_energy_eV_per_atom": 2.95, "band_gap_eV": 0.0, "states_at_fermi_level_per_eV_per_atom": 0.27, "unenhanced_sommerfeld_coefficient_mJ_per_K2_per_mol_of_atoms": 0.63, "density_g_per_cm3": 11.58, "volume_Å3_per_atom": 14.03, "magnetic_order": "none", "formation_energy_with_spin_orbit_eV_per_atom": -0.409, "band_gap_with_spin_orbit_eV": 0.0, "states_at_fermi_level_with_spin_orbit_per_eV_per_atom": 0.26, "dimensions_of_bonding": 3, "is_polar": false, "nearest_neighbours_Å": {"Zn–Zn": 2.61, "Pt–Zn": 2.66}, "neighbours": {"Pt": "12 Zn at 2.66 to 2.79 Å [anticuboctahedron]", "Zn1": "4 Pt (2 at 2.66 and 2 at 2.67 Å) and 8 Zn (2 at 2.66, 4 at 2.72 and 2 at 2.87 Å) [anticuboctahedron]", "Zn2": "8 Zn at 2.61 to 2.87 Å and 4 Pt (1 at 2.68, 2 at 2.69 and 1 at 2.79 Å) [anticuboctahedron]"}, "shortest_distances_of_other_pairs_Å": {"Pt–Pt": 3.84}, "lowest_mixture_of_other_formulas": [{"formula": "Pt3Zn10", "space_group": "Cm", "share_of_atoms": 0.542, "formation_energy_eV_per_atom": -0.406, "structure_is_by_analogy": true}, {"formula": "Pt3Zn8", "space_group": "C2/m", "share_of_atoms": 0.458, "formation_energy_eV_per_atom": -0.456, "structure_is_from": "Alexandria"}], "energy_above_that_mixture_meV_per_atom": 5}, "structure": {"origin_choice": 2, "cell": {"a": 4.372, "b": 5.333, "c": 4.813}, "sites": [["Pt", "2a", 0.25, 0.25, 0.1759], ["Zn", "2b", 0.25, 0.75, 0.139], ["Zn", "4e", 0.25, 0.0057, 0.6636]], "relaxed_in": "r²SCAN", "before_relaxation": {"source": "a calculated one from the Alexandria database", "space_group": "Pmmn", "origin_choice": 2, "cell": {"a": 4.431, "b": 5.384, "c": 4.888}, "sites": [["Pt", "2a", 0.25, 0.25, 0.1745], ["Zn", "2b", 0.25, 0.75, 0.1389], ["Zn", "4e", 0.25, 0.0062, 0.6623]]}}, "notes_on_the_results": {"notes": ["The crystal lies 16 meV per atom above another structure of this formula, one from the Materials Project in space group I4/mmm. That structure has a formation energy of −0.441 eV per atom and 13.9 Å³ per atom, and is listed with 4 atoms in its primitive cell. On its own mesh of k-points, that structure's gap is zero in r²SCAN.", "No lower state came from starting with parallel spins."]}, "run_times": {"relaxation_and_ground_state": ["The learned potential PET-MAD, first guess at the structure, which DFT may not use (8 atoms): 11 s on 4 vCPUs (AMD EPYC).", "Our DFT code, r²SCAN single point, 5 runs (8 atoms): from 8 s (300 k-points, light settings) to 16 s (784 k-points) on 4 vCPUs (AMD EPYC), summing to 56 s.", "Our DFT code, r²SCAN relaxation, 2 runs (8 atoms): 7 s (336 k-points, 5 steps) and 9 s (784 k-points, 4 steps) on 16 vCPUs (AMD EPYC).", "Our DFT code, r²SCAN single point with band energies (8 atoms, 420 k-points, bands at 320 k-points): 8 s on 16 vCPUs (AMD EPYC).", "Our DFT code, r²SCAN single point with density of states (8 atoms, 216 k-points, 1,728-point k-mesh for the density of states): 11 s on 16 vCPUs (AMD EPYC).", "Our DFT code, r²SCAN+SOC single point with density of states (8 atoms, 216 k-points, 1,728-point k-mesh for the density of states): 25 s on 16 vCPUs (AMD EPYC).", "Together these used 20 vCPU-minutes."]}}